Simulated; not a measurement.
{"title": "Infrared bands before and after a step. First ligand exchange, on β-Si₃N₄(0001) with 6.0 NH₂ and 6.0 NH per nm²: Hf(OMe)₄ monomer binds at N–H and loses OMe as MeOH", "sort": "first ligand exchange", "process": "Steps of this sort occur in a precursor's half-cycle of atomic layer deposition. These molecules and this surface are one of many combinations that were calculated for comparison, and need not be a working process.", "equation": "N–H* + Hf(OMe)₄ → N–Hf(OMe)₃* + MeOH", "notation": "A star marks what is bound to the surface. OMe is methoxo. Hf(OMe)₄ arrives as a monomer.", "surface": "β-Si₃N₄(0001) with 6.0 NH₂ and 6.0 NH per nm²", "molecules": ["Hf(OMe)₄, tetramethoxohafnium", "MeOH, methanol"], "series": [{"series": "on several surfaces: Hf(OMe)₄ monomer binds at X–H and loses OMe as MeOH", "what_changes": "the surface", "here": "β-Si₃N₄(0001) with 6.0 NH₂ and 6.0 NH per nm²"}, {"series": "on β-Si₃N₄(0001) with 6.0 NH₂ and 6.0 NH per nm²: M(OMe)₄ binds at N–H and loses OMe as MeOH", "what_changes": "the central atom M", "here": "Hf (monomer)"}, {"series": "on β-Si₃N₄(0001) with 6.0 NH₂ and 6.0 NH per nm²: HfL₄ binds at N–H and loses L as HL", "what_changes": "the ligand L", "here": "OMe (monomer)"}], "method": {"structures": "The slab was cut from the bulk crystal, with five atomic planes. Its lowest layers are held at the bulk's places, and their cut bonds are capped with H. Its top was annealed with the learned potential PET-MAD-S 1.6, and r²SCAN+rVV10 then chose among several forms. The cell has r²SCAN+rVV10's own lattice constants. The crystal's own narrow channels run straight through the slab, to its held back. A learned potential (or in a few steps a rule) proposed the step's product, and r²SCAN+rVV10 in our DFT code relaxed it and the surface before the step. Lower forms may exist. The periodic cell is 13.16 by 13.16 Å at 120°, with about 10 Å of vacuum along z. For this record each method relaxed all but the 60 held atoms again, in that same cell, by our quasi-Newton optimiser on VASP's forces, to 0.015 eV/Å unless a doubt says otherwise.", "dft": "Plane-wave PAW DFT in VASP 6.6.1, with a cutoff of 520 eV, the Γ point alone, Gaussian smearing of 0.01 eV, a dipole correction, and no spin unless a note says so. A value is r²SCAN+rVV10's unless it names another method.", "vibrations": "Each method's force constants are from central differences of its forces, at ±0.03 Å, or ±0.015 Å for an H on C, N, O, F or another H. Only the atoms whose positions are listed move: the added and the reacting groups, some other groups whose bond to H the step stretches, shortens or turns, and some of the atoms that hold them. The others are held in place, and atoms that a translation of the slab relates share their constants.", "bands": "A band gathers nearby modes with one assignment, and gives their summed intensity and their mean wavenumber, weighted by the intensities of r²SCAN+rVV10's modes. Another method's modes, and those with every moving H replaced by D, are matched by overlap, and left out where that is poor. Modes under 300 cm⁻¹ aren't given, nor the slab's own, nor most that are dark because like groups move out of phase. A band's coupling is the kinetic energy that the held neighbours would have as free masses, as a share of its own. It's stated from 4%, where the band is less sure, and the band is left out from 8%, or from 30% for a ligand's own motion. Some that are given still lie among the slab's own phonons, and would mix with them.", "assignments": "Our code makes the assignments, by each bond's share of the potential energy and the bends' kinetic energies. Shares are rough for bends, and for bonds in a ring or a bridge, so a name with a share under half is unsure too. “On” lists a group's bonded neighbours, and a dash says nothing of a bond's order. Symmetric and antisymmetric compare a bridge's bonds to like atoms, and otherwise the like bonds of the atom that is named first. A skeletal bend changes the directions of the named atom's bonds to heavy atoms. Its share is scaled down above 1100 cm⁻¹, where such motion is mostly recoil. A group is called hydrogen-bonded if its H points towards a C, N, O or F within 2.2 Å, and weakly so within 2.6 Å. Those limits are 2.3 and 2.9 Å for a heavier chalcogen or halogen, and 1.8 and 2.05 Å for a hydride. A force constant is the Cartesian one between the bond's two atoms, along the bond, and not a valence one.", "intensities": "An intensity is the usual double-harmonic one, per mole of cells, for only the named directions of the field. The normal one is from the slope of the whole cell's dipole, so it includes the slab's screening, and is that for a field in the vacuum. That slope is found from the forces in fields of ±0.1 V/Å in PBEsol, and otherwise from the displacements. The in-plane one sums both directions, from PBEsol's Born charges by perturbation theory, with no dipole correction. These are rough on so few k-points, and what their sum misses zero by is taken off the slab's own heavy atoms. ", "anharmonicity": "“With anharmonicity” is an estimate for stretches of H, which takes each bond as a Morse oscillator whose exponent is from DFT's forces at ±0.06 Å, with one exponent for all of a carbon's H. It's rough for hydrogen-bonded groups."}, "known_errors": ["Against 27 measured bands of groups on oxides and nitrides, mostly as powders or films, r²SCAN+rVV10's wavenumbers (with anharmonicity for stretches of H, and otherwise harmonic) are a median 1.5% off, or 27 cm⁻¹, with 11 too high. 25 are within 6%, and the worst is 9% off. Of 24 differences of 20 cm⁻¹ or more between like bands, 19 have the right sign, and their median error is 60%. 2 more measured bands couldn't be matched with a calculated one. 1 hadn't finished, and couldn't turn the verdict. That missed our marks, which were a median of 2.5%, nine in ten within 6%, four signs in five, and differences to 50%.", "Intensities weren't checked on surfaces. In 21 measured bands of 8 small gases, r²SCAN+rVV10's are a median 18% off, and lie between 0.7 and 1.6 times the measured ones, which are themselves unsure by 10 to 20%.", "On 10 structures, letting one more shell of atoms move moved the bands above 1200 cm⁻¹ by a median of under 0.1% (at most 0.9%), and moved or split the lower ones by a median 0.7% (at most 7.4%). The former's intensities of over 10 km/mol changed by a median of under 1% (at most 87%).", "On 10 structures, a cutoff of 800 eV with finer grids (or on a metal a finer k-mesh and semicore shells) moved the bands above 1200 cm⁻¹ by a median 0.4% (at most 0.9%), and moved or split the lower ones by a median 0.2% (at most 2.1%). The former's intensities of over 10 km/mol changed by a median 3% (at most 25%).", "Wavenumbers are unscaled, and are for this one structure at rest, with its periodic images moving in phase. Overtones, Fermi resonances, line widths, temperature, other conformers and sites, and coupling to groups that are held are all left out."], "before_the_step": {"moving_atoms": "Si₃N₆H₉", "modes_given": "22 of 54", "bands": [{"assignment": "antisymmetric N–H stretch of weakly hydrogen-bonded NH₂ on Si", "at": "N134 N144 N152", "modes": 3, "harmonic_per_cm": {"r²SCAN+rVV10": 3600, "rev-vdW-DF2": 3491, "PBEsol": 3509}, "with_anharmonicity_per_cm": 3442, "harmonic_with_D_per_cm": 2654, "bond_Å": {"r²SCAN+rVV10": 1.011, "rev-vdW-DF2": 1.021, "PBEsol": 1.023}, "force_constant_eV_per_Å2": 41.8, "hydrogen_bond": "2.24 Å from H to N"}, {"assignment": "symmetric N–H stretch of weakly hydrogen-bonded NH₂ on Si", "at": "N134 N144 N152", "modes": 3, "harmonic_per_cm": {"r²SCAN+rVV10": 3499, "rev-vdW-DF2": 3392, "PBEsol": 3367}, "with_anharmonicity_per_cm": 3340, "harmonic_with_D_per_cm": 2529, "normal_intensity_km_per_mol": {"r²SCAN+rVV10": 0.0, "rev-vdW-DF2": 0.2, "PBEsol": 7.5}, "bond_Å": {"r²SCAN+rVV10": 1.011, "rev-vdW-DF2": 1.021, "PBEsol": 1.023}, "force_constant_eV_per_Å2": 41.8, "hydrogen_bond": "2.24 Å from H to N"}, {"assignment": "N–H stretch of weakly hydrogen-bonded NH on two Si", "at": "N97 N101 N103", "modes": 3, "harmonic_per_cm": {"r²SCAN+rVV10": 3394, "rev-vdW-DF2": 3260, "PBEsol": 3162}, "with_anharmonicity_per_cm": 3221, "harmonic_with_D_per_cm": 2479, "bond_Å": {"r²SCAN+rVV10": 1.021, "rev-vdW-DF2": 1.032, "PBEsol": 1.04}, "force_constant_eV_per_Å2": 38.1, "hydrogen_bond": "2.24 Å from H to N"}, {"assignment": "scissor of NH₂ on Si", "at": "N134 N144 N152", "modes": 3, "harmonic_per_cm": {"r²SCAN+rVV10": 1530, "rev-vdW-DF2": 1481, "PBEsol": 1444}, "range_per_cm": [1523, 1533], "by_field_per_cm": {"normal": 1533, "in_plane": 1525}, "harmonic_with_D_per_cm": 1149}, {"assignment": "bend of NH on two Si", "at": "N97 N101 N103", "modes": 3, "harmonic_per_cm": {"r²SCAN+rVV10": 1214, "rev-vdW-DF2": 1190, "PBEsol": 1188}, "range_per_cm": [1208, 1229], "by_field_per_cm": {"normal": 1226, "in_plane": 1214}}, {"assignment": "antisymmetric Si–N stretch of NH on two Si", "at": "N97", "coupling_percent": 5, "modes": 1, "harmonic_per_cm": {"r²SCAN+rVV10": 950, "rev-vdW-DF2": 927, "PBEsol": 933}, "bond_Å": {"r²SCAN+rVV10": 1.709, "rev-vdW-DF2": 1.718, "PBEsol": 1.718}, "force_constant_eV_per_Å2": 20.4}, {"assignment": "rock of NH₂ on Si", "at": "N134 N144 N152", "share_percent": 68, "mixed_with": "antisymmetric Si–N stretch of NH on two Si (15%)", "coupling_percent": 7, "modes": 3, "harmonic_per_cm": {"r²SCAN+rVV10": 890, "rev-vdW-DF2": 876, "PBEsol": 891}, "range_per_cm": [871, 899], "by_field_per_cm": {"normal": 895, "in_plane": 890}, "harmonic_with_D_per_cm": 717}, {"assignment": "Si–N stretch of NH₂ on Si", "at": "N134 N144 N152", "modes": 3, "harmonic_per_cm": {"r²SCAN+rVV10": 835, "rev-vdW-DF2": 811, "PBEsol": 821}, "range_per_cm": [825, 842], "by_field_per_cm": {"normal": 842, "in_plane": 833}, "harmonic_with_D_per_cm": 792, "bond_Å": {"r²SCAN+rVV10": 1.728, "rev-vdW-DF2": 1.741, "PBEsol": 1.732}, "force_constant_eV_per_Å2": 20.2}], "strongest_left_out_for_their_coupling": ["bend of NH on two Si", "symmetric Si–N stretch of NH on two Si", "wag of NH₂ on Si", "antisymmetric Si–N stretch of NH on two Si", "torsion of NH₂ on Si", "skeletal bend at NH on two Si"], "positions_Å": "Si86 1.54 9.81 11.77; Si90 -2.68 7.82 11.77; Si92 1.14 12.76 11.77; N97 -0.16 10.02 11.69; N101 4.56 10.05 11.69; N103 -4.40 10.32 11.69; H125 4.14 9.42 12.37; H127 -3.65 10.28 12.37; H130 -0.50 10.70 12.37; N134 2.10 8.97 13.17; H137 2.03 9.51 14.03; H140 1.79 8.02 13.31; N144 -2.24 8.73 13.17; H145 -2.67 8.40 14.03; H150 -1.26 8.93 13.31; N152 0.14 12.69 13.17; H155 0.64 12.48 14.03; H158 -0.53 13.43 13.31"}, "after_the_step": {"moving_atoms": "HfSi₄C₃H₁₇N₆O₃", "modes_given": "51 of 102", "bands": [{"assignment": "antisymmetric N–H stretch of weakly hydrogen-bonded NH₂ on Hf and Si", "at": "N134", "modes": 1, "harmonic_per_cm": {"r²SCAN+rVV10": 3593, "rev-vdW-DF2": 3482, "PBEsol": 3503}, "with_anharmonicity_per_cm": 3434, "harmonic_with_D_per_cm": 2648, "bond_Å": {"r²SCAN+rVV10": 1.011, "rev-vdW-DF2": 1.021, "PBEsol": 1.022}, "force_constant_eV_per_Å2": 41.8, "hydrogen_bond": "2.30 Å from H to N"}, {"assignment": "N–H stretch of NH on two Si", "at": "N101", "modes": 1, "harmonic_per_cm": {"r²SCAN+rVV10": 3510, "rev-vdW-DF2": 3402, "PBEsol": 3390}, "with_anharmonicity_per_cm": 3351, "harmonic_with_D_per_cm": 2564, "bond_Å": {"r²SCAN+rVV10": 1.014, "rev-vdW-DF2": 1.024, "PBEsol": 1.026}, "force_constant_eV_per_Å2": 40.7}, {"assignment": "antisymmetric N–H stretch of hydrogen-bonded NH₂ on Hf and Si", "at": "N152", "modes": 1, "harmonic_per_cm": {"r²SCAN+rVV10": 3504, "rev-vdW-DF2": 3390, "PBEsol": 3368}, "with_anharmonicity_per_cm": 3340, "harmonic_with_D_per_cm": 2578, "bond_Å": {"r²SCAN+rVV10": 1.017, "rev-vdW-DF2": 1.027, "PBEsol": 1.03}, "force_constant_eV_per_Å2": 39.5, "hydrogen_bond": "2.17 Å from H to N"}, {"assignment": "free N–H stretch of hydrogen-bonded NH₂ on Hf and Si", "at": "N144", "modes": 1, "harmonic_per_cm": {"r²SCAN+rVV10": 3493, "rev-vdW-DF2": 3385, "PBEsol": 3402}, "with_anharmonicity_per_cm": 3333, "harmonic_with_D_per_cm": 2560, "normal_intensity_km_per_mol": {"r²SCAN+rVV10": 0.1, "rev-vdW-DF2": 0.4, "PBEsol": 0.2}, "bond_Å": {"r²SCAN+rVV10": 1.016, "rev-vdW-DF2": 1.026, "PBEsol": 1.027}, "force_constant_eV_per_Å2": 39.9}, {"assignment": "symmetric N–H stretch of weakly hydrogen-bonded NH₂ on Hf and Si", "at": "N134", "modes": 1, "harmonic_per_cm": {"r²SCAN+rVV10": 3482, "rev-vdW-DF2": 3373, "PBEsol": 3359}, "with_anharmonicity_per_cm": 3322, "harmonic_with_D_per_cm": 2518, "normal_intensity_km_per_mol": {"r²SCAN+rVV10": 0.1, "rev-vdW-DF2": 0.5, "PBEsol": 0.2}, "bond_Å": {"r²SCAN+rVV10": 1.013, "rev-vdW-DF2": 1.022, "PBEsol": 1.025}, "force_constant_eV_per_Å2": 41.3, "hydrogen_bond": "2.30 Å from H to N"}, {"assignment": "N–H stretch of weakly hydrogen-bonded NH on two Si", "at": "N103", "modes": 1, "harmonic_per_cm": {"r²SCAN+rVV10": 3468, "rev-vdW-DF2": 3369, "PBEsol": 3363}, "with_anharmonicity_per_cm": 3303, "harmonic_with_D_per_cm": 2535, "bond_Å": {"r²SCAN+rVV10": 1.016, "rev-vdW-DF2": 1.025, "PBEsol": 1.028}, "force_constant_eV_per_Å2": 40.1, "hydrogen_bond": "2.59 Å from H to N"}, {"assignment": "symmetric N–H stretch of hydrogen-bonded NH₂ on Hf and Si", "at": "N152", "modes": 1, "harmonic_per_cm": {"r²SCAN+rVV10": 3401, "rev-vdW-DF2": 3291, "PBEsol": 3277}, "with_anharmonicity_per_cm": 3236, "harmonic_with_D_per_cm": 2462, "bond_Å": {"r²SCAN+rVV10": 1.019, "rev-vdW-DF2": 1.029, "PBEsol": 1.031}, "force_constant_eV_per_Å2": 39.1, "hydrogen_bond": "2.05 Å from H to O"}, {"assignment": "N–H stretch of hydrogen-bonded NH₂ on Hf and Si", "at": "N144", "modes": 1, "harmonic_per_cm": {"r²SCAN+rVV10": 3334, "rev-vdW-DF2": 3219, "PBEsol": 3163}, "with_anharmonicity_per_cm": 3161, "harmonic_with_D_per_cm": 2421, "bond_Å": {"r²SCAN+rVV10": 1.025, "rev-vdW-DF2": 1.035, "PBEsol": 1.041}, "force_constant_eV_per_Å2": 36.7, "hydrogen_bond": "1.90 Å from H to O"}, {"assignment": "antisymmetric C–H stretch of CH₃ on O", "at": "C161 C171 C176", "modes": 5, "harmonic_per_cm": {"r²SCAN+rVV10": 2989, "rev-vdW-DF2": 2906, "PBEsol": 2917}, "range_per_cm": [2974, 3020], "with_anharmonicity_per_cm": 2854, "harmonic_with_D_per_cm": 2215, "normal_intensity_km_per_mol": {"r²SCAN+rVV10": 65, "rev-vdW-DF2": 46, "PBEsol": 87}, "in_plane_intensity_km_per_mol": {"PBEsol": 220}, "bond_Å": {"r²SCAN+rVV10": 1.1, "rev-vdW-DF2": 1.109, "PBEsol": 1.111}, "force_constant_eV_per_Å2": 27.5}, {"assignment": "C–H stretch of CH₃ on O", "at": "C161", "share_percent": 66, "mixed_with": "antisymmetric C–H stretch of CH₃ on O (33%)", "modes": 1, "harmonic_per_cm": {"r²SCAN+rVV10": 2979, "rev-vdW-DF2": 2895, "PBEsol": 2905}, "with_anharmonicity_per_cm": 2843, "harmonic_with_D_per_cm": 2206, "normal_intensity_km_per_mol": {"r²SCAN+rVV10": 46, "rev-vdW-DF2": 63, "PBEsol": 6.5}, "in_plane_intensity_km_per_mol": {"PBEsol": 55}, "bond_Å": {"r²SCAN+rVV10": 1.1, "rev-vdW-DF2": 1.109, "PBEsol": 1.111}, "force_constant_eV_per_Å2": 27.4}, {"assignment": "symmetric C–H stretch of CH₃ on O", "at": "C161 C171 C176", "modes": 3, "harmonic_per_cm": {"r²SCAN+rVV10": 2926, "rev-vdW-DF2": 2846, "PBEsol": 2853}, "range_per_cm": [2924, 2932], "by_field_per_cm": {"normal": 2932, "in_plane": 2924}, "with_anharmonicity_per_cm": 2791, "harmonic_with_D_per_cm": 2097, "normal_intensity_km_per_mol": {"r²SCAN+rVV10": 100, "rev-vdW-DF2": 97, "PBEsol": 110}, "in_plane_intensity_km_per_mol": {"PBEsol": 410}, "bond_Å": {"r²SCAN+rVV10": 1.102, "rev-vdW-DF2": 1.11, "PBEsol": 1.112}, "force_constant_eV_per_Å2": 27.0}, {"assignment": "scissor of NH₂ on Hf and Si", "at": "N144", "modes": 1, "harmonic_per_cm": {"r²SCAN+rVV10": 1588, "rev-vdW-DF2": 1544, "PBEsol": 1521}, "harmonic_with_D_per_cm": 1173}, {"assignment": "scissor of NH₂ on Hf and Si", "at": "N134 N152", "modes": 2, "harmonic_per_cm": {"r²SCAN+rVV10": 1550, "rev-vdW-DF2": 1502, "PBEsol": 1474}, "range_per_cm": [1546, 1552], "harmonic_with_D_per_cm": 1157}, {"assignment": "antisymmetric deformation of CH₃ on O", "at": "C161 C171 C176", "modes": 6, "harmonic_per_cm": {"r²SCAN+rVV10": 1485, "rev-vdW-DF2": 1439, "PBEsol": 1416}, "range_per_cm": [1474, 1495], "harmonic_with_D_per_cm": 1074, "normal_intensity_km_per_mol": {"r²SCAN+rVV10": 4.2, "rev-vdW-DF2": 3.9, "PBEsol": 4.7}, "in_plane_intensity_km_per_mol": {"PBEsol": 23}}, {"assignment": "umbrella of CH₃ on O", "at": "C161 C171 C176", "modes": 3, "harmonic_per_cm": {"r²SCAN+rVV10": 1459, "rev-vdW-DF2": 1417, "PBEsol": 1393}, "range_per_cm": [1457, 1467], "harmonic_with_D_per_cm": 1062, "normal_intensity_km_per_mol": {"r²SCAN+rVV10": 2.4, "rev-vdW-DF2": 2.2, "PBEsol": 0.8}, "in_plane_intensity_km_per_mol": {"PBEsol": 16}}, {"assignment": "rock of CH₃ on O", "at": "C161 C171 C176", "share_percent": 77, "mixed_with": "bend of NH on two Si (12%)", "modes": 7, "harmonic_per_cm": {"r²SCAN+rVV10": 1181, "rev-vdW-DF2": 1145, "PBEsol": 1136}, "range_per_cm": [1169, 1182], "harmonic_with_D_per_cm": 939}, {"assignment": "bend of NH on two Si", "at": "N101", "mixed_with": "antisymmetric Si–N stretch of NH on two Si (16%)", "modes": 1, "harmonic_per_cm": {"r²SCAN+rVV10": 1163, "rev-vdW-DF2": 1132, "PBEsol": 1113}}, {"assignment": "O–C stretch of CH₃ on O", "at": "C161 C171 C176", "modes": 3, "harmonic_per_cm": {"r²SCAN+rVV10": 1118, "rev-vdW-DF2": 1089, "PBEsol": 1109}, "range_per_cm": [1109, 1141], "by_field_per_cm": {"normal": 1137, "in_plane": 1111}, "bond_Å": {"r²SCAN+rVV10": 1.395, "rev-vdW-DF2": 1.401, "PBEsol": 1.393}, "force_constant_eV_per_Å2": 22.8}, {"assignment": "antisymmetric Si–N stretch of N on Hf and two Si", "at": "N97", "share_percent": 72, "modes": 1, "harmonic_per_cm": {"r²SCAN+rVV10": 1081, "rev-vdW-DF2": 1051, "PBEsol": 1066}, "harmonic_with_D_per_cm": 1082, "bond_Å": {"r²SCAN+rVV10": 1.686, "rev-vdW-DF2": 1.695, "PBEsol": 1.691}, "force_constant_eV_per_Å2": 21.7}, {"assignment": "twist of NH₂ on Hf and Si", "at": "N144 N152", "share_percent": 67, "mixed_with": "rock of NH₂ on Hf and Si (19%)", "modes": 2, "harmonic_per_cm": {"r²SCAN+rVV10": 948, "rev-vdW-DF2": 930, "PBEsol": 922}, "range_per_cm": [940, 956], "harmonic_with_D_per_cm": 738}, {"assignment": "wag of NH₂ on Hf and Si", "at": "N144", "modes": 1, "harmonic_per_cm": {"r²SCAN+rVV10": 893, "rev-vdW-DF2": 871, "PBEsol": 847}, "harmonic_with_D_per_cm": 701}, {"assignment": "rock of NH₂ on Hf and Si", "at": "N134", "share_percent": 35, "mixed_with": "twist of NH₂ on Hf and Si (27%)", "coupling_percent": 6, "modes": 1, "harmonic_per_cm": {"r²SCAN+rVV10": 862, "rev-vdW-DF2": 840, "PBEsol": 832}}, {"assignment": "Si–N stretch of NH₂ on Hf and Si", "at": "N134 N144 N152", "share_percent": 60, "modes": 4, "harmonic_per_cm": {"r²SCAN+rVV10": 822, "rev-vdW-DF2": 798, "PBEsol": 805}, "range_per_cm": [792, 838], "by_field_per_cm": {"normal": 835, "in_plane": 816}, "harmonic_with_D_per_cm": 801, "bond_Å": {"r²SCAN+rVV10": 1.748, "rev-vdW-DF2": 1.761, "PBEsol": 1.754}, "force_constant_eV_per_Å2": 17.7}, {"assignment": "wag of NH₂ on Hf and Si", "at": "N152", "share_percent": 56, "mixed_with": "Si–N stretch of NH₂ on Hf and Si (26%)", "modes": 1, "harmonic_per_cm": {"r²SCAN+rVV10": 778, "rev-vdW-DF2": 764, "PBEsol": 769}}, {"assignment": "symmetric Hf–O stretch of O on C and Hf", "at": "O177", "share_percent": 66, "coupling_percent": 16, "modes": 1, "harmonic_per_cm": {"r²SCAN+rVV10": 485, "rev-vdW-DF2": 468, "PBEsol": 474}, "in_plane_intensity_km_per_mol": {"PBEsol": 1.1}, "bond_Å": {"r²SCAN+rVV10": 2.012, "rev-vdW-DF2": 2.022, "PBEsol": 2.012}, "force_constant_eV_per_Å2": 13.0}], "strongest_left_out_for_their_coupling": ["symmetric Si–N stretch of NH on two Si", "antisymmetric Si–N stretch of NH on two Si", "Hf–O stretch of O on C and Hf", "antisymmetric Hf–O stretch of O on C and Hf", "bend of NH on two Si", "skeletal bend at NH on two Si"]}, "difference_spectrum": {"about": "r²SCAN+rVV10's harmonic spectrum of the moving groups alone, after the step less before, for a field along the normal, with Gaussian lines 20 cm⁻¹ wide at half height. These are its largest peaks above 1020 cm⁻¹ that come from the bands given, each as the km/mol of one line of the same height. A band that only shifts makes a loss beside a gain, though one of the two can be too low or too weak to be listed. Gases aren't included. Nor are any groups that were held, whose intensities can change by as much or more, as an adsorbate screens or turns them.", "peaks": [{"per_cm": 3505, "mostly": "antisymmetric N–H stretch of hydrogen-bonded NH₂ on Hf and Si"}, {"per_cm": 3392, "mostly": "N–H stretch of weakly hydrogen-bonded NH on two Si"}, {"per_cm": 3334, "mostly": "N–H stretch of hydrogen-bonded NH₂ on Hf and Si"}, {"per_cm": 2978, "gain": 88, "mostly": "C–H stretch of CH₃ on O"}, {"per_cm": 2932, "gain": 100, "mostly": "symmetric C–H stretch of CH₃ on O"}, {"per_cm": 1588, "mostly": "scissor of NH₂ on Hf and Si"}, {"per_cm": 1554, "mostly": "scissor of NH₂ on Hf and Si"}, {"per_cm": 1532, "mostly": "scissor of NH₂ on Si"}, {"per_cm": 1229, "mostly": "bend of NH on two Si"}, {"per_cm": 1181, "mostly": "rock of CH₃ on O"}, {"per_cm": 1141, "mostly": "O–C stretch of CH₃ on O"}, {"per_cm": 1081, "mostly": "antisymmetric Si–N stretch of N on Hf and two Si"}], "held_groups": "By PBEsol's forces in fields of ±0.1 V/Å, and with each bond as a local mode, the held bonds' stretches' summed normal intensity goes from 175 to 119 km/mol for 18 N–H."}, "run_times": ["r²SCAN+rVV10 relaxation in VASP, after a rough warm-up in PBEsol, 2 runs (159 to 174 atoms): 837 to 1,193 s each on 32 vCPUs (AMD EPYC, Intel Xeon).", "r²SCAN+rVV10 force constants and dipole derivatives by finite differences in VASP, after a rough warm-up in PBEsol, 19 runs (159 to 174 atoms): 1,017 to 7,694 s each on 32 vCPUs (AMD EPYC, Intel Xeon).", "rev-vdW-DF2 relaxation in VASP, after a rough warm-up in PBEsol, 2 runs (159 to 174 atoms): 1,133 to 3,438 s each on 16 vCPUs (AMD EPYC, Intel Xeon).", "rev-vdW-DF2 force constants and dipole derivatives by finite differences in VASP, after a rough warm-up in PBEsol, 14 runs (159 to 174 atoms): 1,221 to 13,104 s each on 16 vCPUs (AMD EPYC, Intel Xeon).", "PBEsol relaxation in VASP, after a rough warm-up in PBEsol, 2 runs (159 to 174 atoms): 748 to 3,928 s each on 16 vCPUs (AMD EPYC).", "PBEsol force constants and dipole derivatives by finite differences in VASP, after a rough warm-up in PBEsol, 14 runs (159 to 174 atoms): 546 to 6,980 s each on 16 vCPUs (AMD EPYC, Intel Xeon).", "PBEsol Born charges by perturbation theory in VASP, after a rough warm-up in PBEsol, 2 runs (159 to 174 atoms): 4,001 to 12,983 s each on 16 vCPUs (AMD EPYC).", "PBEsol forces in two fields along the normal in VASP, after a rough warm-up in PBEsol, 2 runs (159 to 174 atoms): 367 to 633 s each on 16 vCPUs (AMD EPYC)."]}